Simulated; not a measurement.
{"formula": "Ra2Cu2Cm2Ti2O11", "space_group": "P4/mmm", "property": "Bader charges", "method": {"name": "r²SCAN+U (U = 3 eV on Cu and 1.4 eV on Ti), with Bader's analysis of the density", "program": "our DFT code", "known_error": "In our tests on over 100 crystals, our DFT code's and VASP's mean charges of an element differed by 0.01 e in the median, and by about 0.3 e at most, in perchlorates, where our DFT code's match a calculation with all the electrons."}, "notes": ["Sites are numbered by element in the order of the structure's list, and are given only where an element's atoms differ by 0.05 e or more.", "A Bader charge is not an oxidation state: in a salt it's usually smaller, and in an alloy it also counts how the atoms share the space.", "Our own script averages the atoms' charges, and gives any maximum of the density on a bond between two like atoms of a non-metal or metalloid to those atoms.", "The values leave out spin–orbit coupling.", "The remaining notes are on the crystal's structure and ground state.", "Nearly all the compounds of Cm and Ra from which the hull is built are copies of like elements' compounds, so a missing competing phase is likelier than usual.", "The ground state's band edges weren't searched for again with spin–orbit coupling, so its gap with that may be too wide. The ground state's two gaps alone don't show whether spin–orbit coupling has inverted the bands.", "In our tests on ten oxides and oxychlorides of divalent Cu, the gap in r²SCAN with a U missed measured ones by 0.4 eV on average, and was from 1.0 too narrow to 0.4 too wide.", "With spin–orbit coupling a gap in r²SCAN+U is usually too narrow, unless the bands are inverted, so it needn't be nearer the real one than the gap without.", "r²SCAN+U can choose the wrong magnetic order, or give one to a crystal that really has none."], "caution": "The crystal's structure or ground state is in some doubt; see the notes after the results.", "values": {"mean_charges_e": {"Ra": 1.62, "Cu": 1.08, "Cm": 2.14, "Ti": 2.37, "O": -1.31}, "charges_of_unlike_sites_e": {"Cm1": 2.18, "Cm2": 2.11, "O1": -1.33, "O2": -1.33, "O3": -1.33, "O4": -1.28}, "mean_basin_volumes_Å3": {"Ra": 24.3, "Cu": 10.2, "Cm": 16.3, "Ti": 6.6, "O": 12.1}}, "structure": {"cell": {"a": 3.929, "c": 16.094}, "sites": [["Ra", "2g", 0, 0, 0.2653], ["Cu", "2h", 0.5, 0.5, 0.3959], ["Cm", "1a", 0, 0, 0], ["Cm", "1b", 0, 0, 0.5], ["Ti", "2h", 0.5, 0.5, 0.123], ["O", "1c", 0.5, 0.5, 0], ["O", "2h", 0.5, 0.5, 0.2382], ["O", "4i", 0, 0.5, 0.1102], ["O", "4i", 0, 0.5, 0.4068]], "relaxed_in": "r²SCAN+U (U = 3 eV on Cu and 1.4 eV on Ti)", "starting_structure": "a guess, made by putting other elements into another crystal's structure, with its cell estimated from like compounds, by learned potentials and a fit to DFT's volumes"}, "ground_state": {"method": "r²SCAN+U", "program": "our DFT code", "energy_above_hull_meV_per_atom": 7, "magnetic_order": "antiferromagnetic"}, "notes_on_the_results": {"notes": ["The remaining notes are on the crystal's structure and ground state.", "One compound that might be among its lowest competing phases, Ra₁₀Cu₁₅Cm₅O₃₃ (structure by analogy, space group P-1, with 63 atoms in its primitive cell), went uncalculated, so the energy above the hull may be too low."]}, "run_times": {"this_property": ["Our DFT code, r²SCAN+U single point with Bader charges (38 atoms, 100 k-points, spin-polarised): 55 s on 16 vCPUs (AMD EPYC)."]}}